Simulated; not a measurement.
{"formula": "VCoAs", "space_group": "Pnma", "property": "lattice thermal conductivity", "of": {"temperature_K": 600}, "method": {"name": "the phonons' Boltzmann equation with three-phonon, four-phonon and isotope scattering but none by spins, and wave-like tunnelling between branches, on forces from r²SCAN", "program": "The DFT code, phono3py 4.13 and FourPhonon 1.3, with our own scripts for the force constants", "known_error": "In our test of r²SCAN near 300 K on 44 crystals that are bonded in three dimensions, it lay typically 13% above single crystals' measured values and 50% above polycrystals', and one in ten was off by a factor of 2. None of those was a metal or a magnet, or held hydrogen."}, "notes": ["The crystal is taken as perfectly ordered, and any mixing of its elements on one kind of site, as in a solid solution, would usually lower the conductivity, and greatly if their masses differ widely.", "The conductivity is a mean over directions, for the perfect lattice as it is at 0 K, whether or not that survives to this temperature.", "The force constants were fitted to the forces in 118 randomly displaced supercells, without the long-range forces of Born charges, for which the crystal's gap in r²SCAN is too narrow.", "The forces are those of the antiferromagnetic state that was calculated, at 0 K. Heat that the spins carry is left out, and so is their scattering of phonons. That scattering would lower the lattice's part, above all where the spins are disordered. In our test at 300 K, MnF₂, MnO and MnTe, and NiO and Fe₂O₃ with a U, came out at 0.7 to 1.4 times their measured conductivities, but Cr₂O₃ at 3.4 times.", "The strongest bonds set the cubic forces' share, which says little of a loosely held atom.", "The carriers' medians are weighted by the heat that each mode carries, and that of the free path needn't be the product of the other two. These medians follow whichever modes still carry the heat, so more scattering can raise them.", "Branches are counted from the lowest at each wavevector.", "The phonons' mesh has 637 wavevectors, and a listed mode's share of the heat is that of all its equivalent wavevectors together. The modes nearest Γ also stand for the longer waves that the mesh misses, so their shares, and those of the lowest frequencies, depend on the mesh.", "Tunnelling between branches is in the conductivity, and is left out of the shares of the heat and of the medians.", "The heat capacity and the diffusivity too are the vibrations' alone.", "Wavevectors q are in the reciprocal axes of the conventional cell.", "The remaining notes are on the crystal's structure and ground state.", "r²SCAN can choose the wrong magnetic order, or give one to a crystal that really has none."], "caution": "The crystal's structure or ground state is in some doubt; see the notes after the results.", "values": {"conductivity_W_per_m_K": 7.3, "conductivity_by_axis_W_per_m_K": {"a": 6.9, "b": 7.5, "c": 7.7}, "isotopically_pure_conductivity_W_per_m_K": 7.3, "conductivity_in_100_nm_grains_W_per_m_K": 5.6, "conductivity_by_axis_within_one_100_nm_grain_W_per_m_K": {"a": 5.2, "b": 5.7, "c": 5.8}, "frequency_below_which_heat_is_carried_in_100_nm_grains_cm-1": {"50%": 116, "90%": 224}, "percent_of_heat_by_the_lowest_three_branches_in_100_nm_grains": 55, "lattice_thermal_diffusivity_mm2_per_s": 2.3, "isochoric_heat_capacity_MJ_per_m3_K": 3.14, "heat_carriers": {"median_free_path_nm": 17, "median_speed_km_per_s": 3.2, "median_lifetime_ps": 4.9, "percent_of_heat_capacity_that_carries_half_the_heat": 1.6}, "frequency_below_which_heat_is_carried_cm-1": {"50%": 100, "90%": 208}, "percent_of_heat_by_frequency_cm-1": {"0 to 50": 23, "50 to 75": 14, "75 to 100": 12, "100 to 125": 14, "125 to 150": 12, "150 to 175": 7, "175 to 200": 5, "200 to 225": 4, "225 to 250": 5, "over 250": 3}, "percent_of_heat_by_branch": {"1": 23, "2": 16, "3": 25, "4": 5, "5": 6, "6": 2, "7 to 36": 24}, "modes_that_carry_the_most_heat": [{"branch": 3, "at": "q = (0, 1/13, 0)", "equivalent_wavevectors": 2, "frequency_cm-1": 41, "speed_km_per_s": 5.9, "lifetime_ps": 44, "percent_of_heat": 3.2}, {"branch": 3, "at": "q = (1/7, 0, 0)", "equivalent_wavevectors": 2, "frequency_cm-1": 46, "speed_km_per_s": 5.7, "lifetime_ps": 36, "percent_of_heat": 2.9}, {"branch": 3, "at": "q = (0, 0, 1/7)", "equivalent_wavevectors": 2, "frequency_cm-1": 46, "speed_km_per_s": 6.5, "lifetime_ps": 24, "percent_of_heat": 2.2}, {"branch": 3, "at": "q = (0, 1/13, 1/7)", "equivalent_wavevectors": 4, "frequency_cm-1": 62, "speed_km_per_s": 6.2, "lifetime_ps": 14, "percent_of_heat": 2.0}, {"branch": 1, "at": "q = (1/7, 1/13, 1/7)", "equivalent_wavevectors": 8, "frequency_cm-1": 43, "speed_km_per_s": 3.3, "lifetime_ps": 23, "percent_of_heat": 1.7}, {"branch": 1, "at": "q = (0, 1/13, 1/7)", "equivalent_wavevectors": 4, "frequency_cm-1": 34, "speed_km_per_s": 3.5, "lifetime_ps": 34, "percent_of_heat": 1.5}, {"branch": 3, "at": "q = (1/7, 1/13, 1/7)", "equivalent_wavevectors": 8, "frequency_cm-1": 78, "speed_km_per_s": 6.0, "lifetime_ps": 6.1, "percent_of_heat": 1.5}, {"branch": 3, "at": "q = (1/7, 0, 1/7)", "equivalent_wavevectors": 4, "frequency_cm-1": 65, "speed_km_per_s": 6.1, "lifetime_ps": 10, "percent_of_heat": 1.5}], "heat_capacity_weighted_anharmonic_linewidth_percent_of_frequency": 1.0, "cubic_forces_at_classical_thermal_displacements_percent_of_harmonic": 22, "four_phonon_percent_of_heat_carrying_phonons_scattering": 8, "tunnelling_percent_of_conductivity": 3}, "structure": {"cell": {"a": 6.032, "b": 3.73, "c": 6.866}, "sites": [["V", "4c", 0.0241, 0.25, 0.1793], ["Co", "4c", 0.1406, 0.25, 0.5601], ["As", "4c", 0.2629, 0.25, 0.8767]], "relaxed_in": "r²SCAN", "starting_structure": "a calculated one from the Materials Project"}, "ground_state": {"method": "r²SCAN", "program": "dft", "energy_above_hull_meV_per_atom": 0, "magnetic_order": "antiferromagnetic"}, "notes_on_the_results": {"notes": ["The conductivity would be 11% higher without four-phonon scattering, and 1% lower in the relaxation-time approximation.", "Our own correction for the longest sound waves, which phono3py's mesh samples poorly, gives 11% of the conductivity.", "The grains' walls are taken to scatter every phonon. The conductivity in grains includes 0.25 W/(m K) of tunnelling, which was calculated again with the walls' scattering added to the modes' widths. The values by axis within one grain include tunnelling.", "Tunnelling isn't calculated again for the mean values without four-phonon scattering and with one isotope of each element, but is held at 0.24 W/(m K).", "By the fitted force constants, the lowest optical mode at Γ is 131 cm⁻¹, with 60% of its kinetic energy on As, 27% on V and 12% on Co; and the lowest mode of the waves that double the cell, at q = (0, 0, 1/2), is 82 cm⁻¹, moving the atoms mostly along b, with 40% of its kinetic energy on As, 33% on Co and 27% on V. A mode can be low because its atoms are heavy, so these shares needn't show which atom is held most loosely.", "A separate calculation of its harmonic spectrum, by frozen waves, found no imaginary mode at its own wavevectors.", "The remaining notes are on the crystal's structure and ground state.", "Learned potentials relaxed some other structures of this formula and put them higher, and DFT didn't calculate them, so one may still be lower.", "Calculated moments can open a gap as narrow as this crystal's in one that is really a metal, as r²SCAN's do in TaSe₂, though a real gap may also be wider."]}, "run_times": {"this_property": ["Drawing of randomly displaced supercells: 2 s on 4 vCPUs (AMD EPYC).", "r²SCAN single point, 122 runs (spin-polarised): from 53 s (36 atoms, 48 k-points) to 5.9 min (60 atoms, 4×4×4 k-mesh) on 16 vCPUs, summing to 4.6 h.", "phono3py and FourPhonon, phonon Boltzmann transport with three-phonon scattering and randomly sampled four-phonon processes, after a fit of force constants to given forces (12 atoms, 637 three-phonon q-points): 3.3 min on 16 vCPUs (AMD EPYC).", "Together these used 74 vCPU-hours."]}}